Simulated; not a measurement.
{"formula": "La2Rh2Zn", "space_group": "Immm", "property": "orbital make-up of the electronic states", "method": {"name": "r²SCAN, with Löwdin's projections of the states", "program": "our DFT code", "known_error": "In our tests on 61 crystals, our DFT code and VASP agreed within 0.05 eV on a centre and 1 point on a share nine times in ten, but another choice of orbitals often changes a share by 10 to 60% of itself, and typically moves a centre by 0.1 eV, or by 0.3 for an early metal's d and 0.7 for a metal's p."}, "notes": ["Our DFT code projects the states on free atoms' orbitals, made orthogonal by Löwdin's method, and our own script averages over energy, so counts and shares are approximate.", "A shell's centre is the mean energy of the middle 80% of its filled states, over all its element's atoms, and its marks are the means around their 10% and 90% points. Its count includes its share of the bonds, so a formally empty shell has one too.", "In our tests against measurement (in arXiv:1505.05245 and arXiv:2007.11150), r²SCAN put the d states of Zn and Cd 1.6 to 3.2 eV too high.", "Energies are from the Fermi level, and states are counted down to −12 eV, or −17 for La 5d and Zn 3d. A shell may have gaps between its marks, so its centre is a mean and needn't be a level. Weight in a distant band can pull a mark far out, and the centre too.", "Densities of states are of both spins, and are converged to about 5%, except beside narrow peaks and in dips. Those at the Fermi level are averaged over about 0.1 eV, so beside a steep edge they take in its tail.", "The rest of the states lies in shells that aren't named, such as most elements' outer s, or in no orbital, as between the atoms. Most metals' empty p shells aren't projected on, so their neighbours' counts and shares take in part of that weight.", "The d shell of La is wide enough to take in part of the neighbours' states, so its weight in the filled states and at the Fermi level can be too high.", "The f shell of La is empty in the free atom, so its count is mixed in from other states, and its weight in the filled states and at the Fermi level depends much on the projection."], "caution": "The crystal's structure or ground state is in some doubt; see the notes after the results.", "values": {"filled_shells": {"La 5d": {"electrons_per_atom": 2.2, "centre_eV": -2.33, "lower_mark_eV": -4.6, "upper_mark_eV": -0.3}, "La 4f": {"electrons_per_atom": 0.2, "centre_eV": -1.93, "lower_mark_eV": -3.4, "upper_mark_eV": -0.3}, "Rh 4d": {"electrons_per_atom": 8.4, "centre_eV": -2.36, "lower_mark_eV": -3.4, "upper_mark_eV": -1.3}, "Zn 3d": {"electrons_per_atom": 9.9, "centre_eV": -7.26, "lower_mark_eV": -7.3, "upper_mark_eV": -7.2}}, "states_at_the_fermi_level_per_eV_per_atom": 0.75, "mean_states_per_eV_per_atom_in_ranges_from_the_fermi_level": {"−1.5 to 0 eV": 0.66, "−0.3 to 0 eV": 0.64, "0 to 0.3 eV": 0.73, "0 to 1.5 eV": 0.81}, "shares_at_the_fermi_level_percent": {"La 5d": 50, "Rh 4d": 20, "La 4f": 5, "the rest": 25}, "states_at_the_fermi_level_per_eV_per_atom_of_its_element": {"La 5d": 0.94, "La 4f": 0.087, "Rh 4d": 0.38, "Zn 3d": 0.014}}, "structure": {"cell": {"a": 4.346, "b": 5.956, "c": 8.462}, "sites": [["La", "4i", 0, 0, 0.3022], ["Rh", "4g", 0, 0.248, 0], ["Zn", "2b", 0, 0.5, 0.5]], "relaxed_in": "r²SCAN", "starting_structure": "a guess, made by putting other elements into a structure that a learned potential had relaxed, and scaling its cell"}, "ground_state": {"method": "r²SCAN", "program": "our DFT code", "energy_above_hull_meV_per_atom": 30, "magnetic_order": "none"}, "notes_on_the_results": {"notes": ["Within 1.5 eV of the Fermi level the density of states, per eV and atom and averaged over about 0.1 eV, is highest (1.50) at −1.45 eV. Within 1.5 eV of the Fermi level it is lowest (0.35) at −0.75 eV.", "The remaining notes are on the crystal's structure and ground state.", "Learned potentials relaxed some other structures of this formula and put them higher, and DFT didn't calculate them, so one may still be lower."]}, "run_times": {"this_property": ["Our DFT code, r²SCAN single point with density of states (5 atoms, 10×10×10 k-mesh, 19×19×19 k-mesh for the density of states): 21 s on 16 vCPUs (AMD EPYC)."]}}